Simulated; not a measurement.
{"formula": "La6Sb5Te", "space_group": "C2/m", "property": "surface energy and work function", "of": {"face": "(0 1 0)", "terminations": ["La2SbTe, with La2Sb2 at 2.31 Å beneath it as cut", "La2Sb2, with La2Sb2 at 2.28 Å beneath it as cut"]}, "method": {"name": "r²SCAN+rVV10 on a slab", "program": "dft", "known_error": "In our r²SCAN tests, work functions were 0.2 eV too low on average and up to 0.7 (37 faces of 16 crystals), and five elements' mean surface energies within 21% of measurement; compounds' are untested."}, "notes": ["The surface stress is rough: in our test on one face of a metal, it went from 0.8 to 1.9 N/m with the mesh and the thickness.", "The cut breaks 10.0 La–Sb (3.25 to 3.26 Å) and 3.3 La–Te (3.30 Å) bonds per nm², for the two new faces together.", "The slab's two sides differ, so its energy and stress are their means, and any pair of numbers is in the order of the terminations.", "The slab is bare and stoichiometric. A learned potential (PET-OMat) chose its cut and starting positions, from which r²SCAN+rVV10 relaxed it, with its middle held. A reconstruction may have been missed, and no other thickness was tried.", "The values leave out spin–orbit coupling."], "values": {"mean_surface_energy_J_per_m2": 1.11, "work_function_eV": [3.1, 3.45], "mean_tensile_surface_stress_averaged_over_directions_N_per_m": 0.8, "outer_atoms_move_out_from_slab_middle_A": [{"La": -0.19, "Sb": 0.07, "Te": 0.07}, {"La": -0.12, "Sb": 0.05}]}, "structure": {"cell": {"a": 7.986, "b": 13.818, "c": 7.986, "beta": 109.42}, "sites": [["La", "4i", 0.2462, 0, 0.7524], ["La", "8j", 0.2467, 0.1689, 0.2471], ["Sb", "2a", 0, 0, 0], ["Sb", "4g", 0, 0.3349, 0], ["Sb", "4h", 0, 0.167, 0.5], ["Te", "2d", 0, 0.5, 0.5]], "relaxed_in": "r²SCAN+rVV10", "starting_structure": "a calculated one from the Alexandria database", "slab": {"atoms": 24, "thickness_A": 13.8, "surface_cell": {"a": 7.99, "b": 7.99, "gamma": 70.6}}}, "ground_state": {"method": "r²SCAN+rVV10", "program": "dft", "energy_above_hull_meV_per_atom": 0, "magnetic_order": "none"}, "run_times": {"this_property": ["The learned potential PET-OMat, first guess at the structure, which DFT may not use (12 atoms): 6 s on 4 vCPUs (AMD EPYC).", "The learned potential PET-OMat, screening and relaxations of candidate slabs, 3 runs (at most 112 atoms): from 18 s (1 face) to 2.8 min (17 faces) on 16 vCPUs, summing to 3.8 min.", "r²SCAN+rVV10 relaxation in a fixed cell, 3 runs (cell with vacuum, 4 steps): from 78 s (24 atoms, 25 k-points) to 2.1 min (48 atoms, 12 k-points) on 16 vCPUs (Intel Xeon), summing to 4.8 min.", "r²SCAN+rVV10 single point, 6 runs: from 86 s (12 atoms, 480 k-points) to 4.6 min (48 atoms, 30 k-points, cell with vacuum) on 16 vCPUs (Intel Xeon), summing to 16 min.", "Together these used 6.5 vCPU-hours.", "These runs were for 3 cuts of its faces together."]}}